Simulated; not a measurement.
{"reaction": "[GeF₅(H₂O)]⁻ + F⁻ ⇌ [GeF₆]²⁻ + H₂O", "what": "Binding of F⁻, to give Ge(IV) with 6 × fluoride, at a net charge of −2", "ligand": {"name": "fluoride", "as_a_neutral_molecule": "HF", "SMILES_without_its_movable_protons,_and_with_its_donors_numbered": "[F-:1]"}, "about": "An equilibrium in water at 25 °C and infinite dilution, of the sort that decides what wet etches, cleans and polishes dissolve and keep in solution. A complex here has one central atom, and is given in its lowest form found, with whatever number of bound waters that has. Ions and ligands are crossed to fill series, so many of these species would really precipitate, polymerise or react further, or form too slowly to be seen, and none of that is considered.", "series": ["Binding of F⁻, to give M(IV) with 6 × fluoride, at a net charge of −2", "Binding of L, with a charge of −1, to give Ge(IV) with 6 × L, at a net charge of −2", "Binding of F⁻, to give Ge(IV) with n × fluoride, at a net charge of +4 − n"], "method": {"solvent": "There are two models of the water, both inside a continuum. The fuller one gives each solute 12 explicit outer waters, beyond any that are bound to its centre. The other has no outer waters. The continuum has no hydrogen bonds, and hydrates small or highly charged ions too weakly, so without outer waters a reaction that neutralises charge is often too favourable by many powers of ten.", "structures": "The learned potential OrbMol-v2, with a cheap continuum and corrections from DFT, searched the number of bound waters, the donors, the protons' places, the shape and the conformation. The lowest forms were then relaxed in B3LYP-D4 by PySCF, in C-PCM water with SMD's radii, with def2-SVP on H to F, def2-TZVP on heavier atoms (less the main groups' f functions), and diffuse functions on N, chalcogens and halogens. They were ranked by their free energy in ωB97M-V, the main method, less 8 kJ/mol for each bound water, which is our estimate of its gain from outer waters. The lowest was given outer waters, as were any close second and any likely form with one or two more bound waters, which may last only among outer ones. The lowest of those was then taken, by that method and the potential's vibrations, or by DFT's own where those were in doubt. It's used in every method. The model with no outer waters uses the form from which that cluster was begun, which needn't be its own lowest. Except under its clusters, a species is described below as it is with no outer waters.", "outer_waters": "The learned potential searched about 250 arrangements of the outer waters on that form, and B3LYP-D4 relaxed the whole of the likeliest cluster in which the solute keeps its protons and ligands. Its vibrations are from one-sided differences of DFT's forces, less the potential's estimate of their anharmonic error. A solute X has the chemical potential of X(H₂O)₁₂, less that of (H₂O)₁₂ at a twelfth of the liquid's concentration. One minimum so stands for the liquid's many arrangements. Bound waters may come off as it relaxes, which leaves more than 12 outer ones, and those further ones are subtracted at water's own chemical potential. The solute's conformation isn't searched again among the waters, so it may keep an inner hydrogen bond that they would really open. A free ligand, or an ion with only water's ligands, usually has the mean of two or three independent searches. Any CCSD(T) value with outer waters is ωB97M-V's, plus what CCSD(T) changes in the reaction without them, in which each proton is for this counted as H₃O⁺ less H₂O. There is none if a species has another form among the waters.", "free_energies": "All methods share the terms for nuclear motion: a rigid rotor with B3LYP-D4's unscaled harmonic vibrations, from differences of its forces, with Grimme's free-rotor entropy for modes under about 100 cm⁻¹. Small imaginary wavenumbers, which waters' nearly free turns often give, count as real. The terms include the spin's multiplicity and the symmetry number, which for a complex and its clusters is that of its donors on the nearest ideal polyhedron, halved if it's chiral and its ligand isn't. A linear complex has the whole molecule's, if that is larger. Other forms, conformers and orbital degeneracy aren't counted. Solutes are at 1 mol/L, and water is the pure liquid.", "energies": "Final energies are single points by PySCF, in the def2-TZVPD basis with density fitting, in SMD's continuum of water at 25 °C, with SMD18's radii for Br and I and at least 2 Å for each metal. Elements past Kr have def2's scalar-relativistic core potentials, and there is no other relativity, no spin–orbit coupling and no counterpoise correction. The second continuum is C-PCM, with 1.2 times the van der Waals radii (1.32 Å for H, and at least 2.4 Å for metals) and no surface tensions. The values in a vacuum are on the same structures. There most ions with two or more negative charges don't bind their last electrons, which only the basis holds in. CCSD(T) is a composite estimate of its basis limit in a vacuum, with ωB97M-V's solvation energy added: Hartree–Fock in quadruple zeta, MP2's correlation extrapolated from triple and quadruple zeta (both by PySCF), and Psi4's DLPNO-CCSD(T) less its local MP2 in triple zeta, with its normal cut-offs, but for a tight one on pairs and looser ones on triples. The bases are jun-cc-pV(n+d)Z for H, B to F and Al to Cl, cc-pwCVnZ for the d block, and aug-cc-pwCVnZ less its highest diffuse shell for the heavier p block, with core potentials from Cu on. The d block's outer cores and the heavier p block's d shells are correlated, and other cores are frozen. On 14 small reactions of ours, the local approximation was 0.014 eV (0.6% of their mean size) from canonical CCSD(T) on average, and at most 0.04 eV (3%), and bound every complex a little too weakly.", "water": "With outer waters, a water molecule's chemical potential is the step from (H₂O)₁₂ to (H₂O)₁₃, by the means of about 16 searches of each. Without them, it's that of one molecule in the continuum, at 55.34 mol/L.", "properties": "Charges, spins and Wiberg's bond orders are of ωB97M-V's orbitals in SMD, in intrinsic atomic orbitals that are built on the free atoms' Hartree–Fock orbitals. The frontier levels are that calculation's too, where the lowest empty one is often a diffuse state, and the dipole is about the centre of mass.", "tests": "Of 464 species that were searched again with twice the starts, 13 came out over 14 kJ/mol lower with outer waters, which is 2.5 powers of ten in a constant, and 13 as much higher. The largest fall was 25 kJ/mol. Of 925 searches of outer waters on ions that had several, 1 ended over 25 kJ/mol above their middle one, or the lower of two. Such a stray is left out, but wouldn't be noticed in a complex with a ligand, which nearly always has only one. In 189 reactions with no outer waters, ωB97M-V/def2-QZVPPD was 2.9 kJ/mol from the main method on average (4.2% of their free energies' mean size). In 189 reactions with no outer waters, ωB97M-V by Psi4 was 0.9 kJ/mol from the main method on average (1.3% of their free energies' mean size).", "runs": "The runs below include those on rival forms, whose warnings needn't apply to the forms that are used."}, "results": [{"model": "with 12 outer waters", "equation": "[GeF₅(H₂O)]⁻ + F⁻ ⇌ [GeF₆]²⁻ + H₂O", "known_error": "Against 553 binding constants that were measured, or follow from measured constants, ωB97M-V's values with 12 outer waters were 2.5 powers of ten off on average (50% of their mean size), with a mean error of +1.8. The other methods' average misses were: PBE0-D3(BJ) 3.3, r²SCAN-D4 2.9, CCSD(T) 2.5 (on 131). Between like-charged cases that differ only in the ion or the ligand, the 2741 changes were off by 67% of their measured mean size, and 92% of the 1754 of a power of ten or more had the right sign. Within one oxidation state, the 2708 changes were off by 67% of their measured mean size, and 92% of the 1736 of a power of ten or more had the right sign. The check of ωB97M-V, whose marks were 2 powers of ten, 50% and 85%, was missed. For the 270 with a ligand that we class, like this one, as binding by one donor, the mean error was +0.3, with a standard deviation of 1.9. For the 12 with this case's charges, the mean error was −0.8, with a standard deviation of 2.0. For the 44 with this ligand, the mean error was +0.1, with a standard deviation of 1.5. Too few have this ion to give an error for those.", "scatter": "Independent searches of one solute's outer waters scatter by about 6 kJ/mol, which here is a standard deviation of about 1.5 in the value.", "log₁₀ K of binding": {"ωB97M-V": 3.3, "PBE0-D3(BJ)": 1.6, "r²SCAN-D4": 1.6, "CCSD(T)": 3.7}, "agreement": "The 4 methods agree in sign, and span 2.1, or 64% of ωB97M-V's value. They share the structures and the model of the water, whose errors aren't in that spread."}, {"model": "with no outer waters", "equation": "[GeF₅(H₂O)]⁻ + F⁻ ⇌ [GeF₆]²⁻ + H₂O", "known_error": "Against 553 binding constants that were measured, or follow from measured constants, ωB97M-V's values with no outer waters were 9.3 powers of ten off on average (185% of their mean size), with a mean error of +9.3. The other methods' average misses were: PBE0-D3(BJ) 10.0, r²SCAN-D4 10.1, LC-ωPBE-D3(BJ) 10.4, CCSD(T) 9.1 (on 188). Between like-charged cases that differ only in the ion or the ligand, the 2741 changes were off by 121% of their measured mean size, and 93% of the 1754 of a power of ten or more had the right sign. Within one oxidation state, the 2708 changes were off by 120% of their measured mean size, and 93% of the 1736 of a power of ten or more had the right sign. The check of ωB97M-V, whose marks were 2 powers of ten, 50% and 85%, was missed. For the 270 with a ligand that we class, like this one, as binding by one donor, the mean error was +6.9, with a standard deviation of 5.1. For the 12 with this case's charges, the mean error was +3.5, with a standard deviation of 5.4. For the 44 with this ligand, the mean error was +14.4, with a standard deviation of 3.7. Too few have this ion to give an error for those.", "log₁₀ K of binding": {"ωB97M-V": 16.8, "PBE0-D3(BJ)": 16.6, "r²SCAN-D4": 17.5, "LC-ωPBE-D3(BJ)": 16.2, "CCSD(T)": 17.2}, "agreement": "The 5 methods agree in sign, and span 1.3, or 8% of ωB97M-V's value. They share the structures and the model of the water, whose errors aren't in that spread.", "in_another_continuum": {"ωB97M-V in C-PCM": 16.5}}], "free_energy's_parts_kJ_per_mol": {"ωB97M-V energy in a vacuum": 135.3, "ωB97M-V SMD solvation": -233.0, "B3LYP-D4 nuclear motion, with spin and symmetry": 2.0, "total with no outer waters": -95.7, "ωB97M-V change to the model with outer waters": 77.1, "total with 12 outer waters": -18.7}, "second_search": {"about": "The species were searched again, with twice the starts and other random numbers, and their outer waters once more. The record's other values are the first search's.", "equation": "[GeF₅(H₂O)]⁻ + F⁻ ⇌ [GeF₆]²⁻ + H₂O", "ωB97M-V's log₁₀ K of binding": {"with 12 outer waters": -1.0, "with no outer waters": 16.8}, "ωB97M-V_free_energy_above_the_first_search's_form_with_no_outer_waters_kJ_per_mol": {"[GeF₅(H₂O)]⁻": 0.0, "F⁻": 0.0, "[GeF₆]²⁻": -0.2}}, "species": [{"species": "[GeF₅(H₂O)]⁻", "spin": "singlet", "coordination_number": 6, "shape": "octahedral", "opposite_each_other": ["F and F", "F and F", "F and H₂O"], "bonds_to_the_centre": [{"donor": "F", "B3LYP-D4_lengths_Å": [1.8, 1.809, 1.811, 1.811, 1.814], "ωB97M-V_bond_orders": [0.55, 0.54, 0.54, 0.54, 0.53]}, {"donor": "H₂O", "B3LYP-D4_lengths_Å": [2.073], "ωB97M-V_bond_orders": [0.34]}], "ωB97M-V_charges_e": {"Ge": 1.9, "F, on average": -0.63, "H₂O": 0.23}, "most_positive_proton": {"on": "O", "ωB97M-V_charge_e": 0.449, "B3LYP-D4_bond_length_Å": 0.974}, "ωB97M-V_levels_eV": {"highest filled": -12.244, "lowest empty": 0.716}, "ωB97M-V_dipole_D": 8.26, "ωB97M-V_SMD_solvation_energy_kJ_per_mol": -299.1, "CCSD_T1_diagnostic": 0.013, "B3LYP-D4_zero_point_energy_kJ_per_mol": 94.9, "symmetry_number": 4, "searched": {"relaxations by the learned potential": 352, "constitutions ranked by DFT": 6, "forms that DFT began to relax": 9}, "other_forms": [{"form": "[GeF₅]⁻", "spin": "singlet", "shape": "trigonal bipyramidal", "donors": {"F": 5}, "free_energy_above_it_with_no_outer_waters_kJ_per_mol": {"ωB97M-V": 17.4, "PBE0-D3(BJ)": 11.3, "r²SCAN-D4": 20.2, "LC-ωPBE-D3(BJ)": 12.2}}], "its_clusters_with_outer_waters": [{"hydrogen_bonds_given_to_the_outer_waters": 2, "hydrogen_bonds_taken_from_them": 5, "ωB97M-V_charge_on_them_e": 0.03, "B3LYP-D4_bonds_to_the_centre_Å": {"F": [1.805, 1.824, 1.826, 1.827, 1.83], "H₂O": [1.939]}, "ωB97M-V_chemical_potential_less_that_with_no_outer_waters_kJ_per_mol": -14.2}]}, {"species": "F⁻", "spin": "singlet", "ωB97M-V_most_negative_donor's_charge_e": -1.0, "ωB97M-V_levels_eV": {"highest filled": -10.196, "lowest empty": 3.901}, "ωB97M-V_dipole_D": 0.0, "ωB97M-V_SMD_solvation_energy_kJ_per_mol": -358.7, "CCSD_T1_diagnostic": 0.0207, "B3LYP-D4_zero_point_energy_kJ_per_mol": 0.0, "symmetry_number": 1, "its_clusters_with_outer_waters": [{"hydrogen_bonds_given_to_the_outer_waters": 0, "hydrogen_bonds_taken_from_them": 5, "ωB97M-V_charge_on_them_e": -0.36, "ωB97M-V_chemical_potential_less_that_with_no_outer_waters_kJ_per_mol": -73.5}, {"hydrogen_bonds_given_to_the_outer_waters": 0, "hydrogen_bonds_taken_from_them": 4, "ωB97M-V_charge_on_them_e": -0.35, "ωB97M-V_chemical_potential_less_that_with_no_outer_waters_kJ_per_mol": -68.4}, {"hydrogen_bonds_given_to_the_outer_waters": 0, "hydrogen_bonds_taken_from_them": 4, "ωB97M-V_charge_on_them_e": -0.33, "ωB97M-V_chemical_potential_less_that_with_no_outer_waters_kJ_per_mol": -70.5}]}, {"species": "[GeF₆]²⁻", "spin": "singlet", "coordination_number": 6, "shape": "octahedral", "bonds_to_the_centre": [{"donor": "F", "B3LYP-D4_lengths_Å": [1.834, 1.834, 1.834, 1.834, 1.834, 1.834], "ωB97M-V_bond_orders": [0.51, 0.51, 0.51, 0.51, 0.51, 0.51]}], "ωB97M-V_charges_e": {"Ge": 1.89, "F, on average": -0.65}, "ωB97M-V_levels_eV": {"highest filled": -11.811, "lowest empty": 0.972}, "ωB97M-V_dipole_D": 0.01, "ωB97M-V_SMD_solvation_energy_kJ_per_mol": -860.0, "CCSD_T1_diagnostic": 0.0134, "B3LYP-D4_zero_point_energy_kJ_per_mol": 33.3, "B3LYP-D4_symmetric_stretch_of_the_bonds_to_the_centre_cm⁻¹": 571, "symmetry_number": 24, "searched": {"relaxations by the learned potential": 352, "constitutions ranked by DFT": 2, "forms that DFT began to relax": 2}, "B3LYP-D4_harmonic_wavenumbers_cm⁻¹": "190 196 197 300 301 302 312 315 316 448 448 554 555 556 572", "B3LYP-D4_atoms_Å": "Ge 0.000 0.000 0.000; F 1.405 -1.168 0.163; F -0.941 -1.263 -0.939; F -0.711 -0.638 1.566; F 0.711 0.637 -1.566; F -1.405 1.168 -0.163; F 0.941 1.263 0.940", "its_clusters_with_outer_waters": [{"hydrogen_bonds_given_to_the_outer_waters": 0, "hydrogen_bonds_taken_from_them": 7, "ωB97M-V_charge_on_them_e": -0.34, "B3LYP-D4_bonds_to_the_centre_Å": {"F": [1.823, 1.825, 1.825, 1.825, 1.827, 1.851]}, "ωB97M-V_chemical_potential_less_that_with_no_outer_waters_kJ_per_mol": -17.0}], "the_first_cluster's_B3LYP-D4_atoms_Å": "Ge 0.000 0.000 0.000; F 1.474 -0.759 0.762; F -0.588 -1.641 -0.539; F -0.899 -0.154 1.578; F 0.907 0.208 -1.569; F -1.467 0.787 -0.753; F 0.611 1.670 0.515; O -0.482 -0.488 -4.864; H 0.371 -0.042 -5.047; H -0.279 -1.229 -4.241; O 1.812 1.144 -5.238; H 2.167 1.474 -6.077; H 1.438 1.935 -4.759; O 2.658 -2.927 -2.951; H 2.848 -1.999 -3.221; H 2.868 -2.906 -1.988; O -0.078 -2.586 -3.100; H -0.297 -2.244 -2.210; H 0.892 -2.771 -3.053; O 3.402 -2.442 -0.291; H 4.073 -1.798 -0.616; H 2.692 -1.881 0.081; O 2.041 3.154 -1.356; H 2.041 4.041 -0.966; H 1.564 2.598 -0.708; O 0.662 3.098 -3.779; H -0.181 2.616 -3.594; H 1.133 3.132 -2.914; O -1.117 3.803 0.766; H -0.480 3.080 0.592; H -1.557 3.951 -0.085; O 5.130 -0.552 -1.450; H 4.488 -0.340 -2.168; H 5.876 -0.979 -1.897; O -1.607 1.563 -3.392; H -1.568 1.280 -2.456; H -1.265 0.789 -3.904; O 3.039 -0.181 -3.187; H 2.755 0.300 -3.999; H 2.306 -0.032 -2.554; O -2.561 1.958 2.379; H -2.027 1.177 2.136; H -2.159 2.678 1.847"}], "run_times": ["a search by a learned potential (OrbMol-v2, with a cheap continuum), with single points by B3LYP-D4 in C-PCM water in PySCF, 3 runs (3 to 9 atoms): 18 to 74 s each on 8 vCPUs (AMD EPYC).", "relaxation of the likeliest forms by B3LYP-D4 in C-PCM water, in PySCF, 5 runs (3 to 9 atoms): 17 to 366 s each on 4 vCPUs (AMD EPYC).", "a search by a learned potential (OrbMol-v2, with a cheap continuum), with single points and forces by B3LYP-D4 in C-PCM water in PySCF, 2 runs (7 to 9 atoms): 54 to 57 s each on 8 vCPUs (Intel Xeon).", "vibrations by B3LYP-D4 in C-PCM water, in PySCF, 7 runs (3 to 9 atoms): 5 to 167 s each on 4 vCPUs (AMD EPYC).", "def2-TZVPD single points in PySCF, in four functionals in SMD water, and in ωB97M-V also in C-PCM and a vacuum, 13 runs (1 to 9 atoms): 8 to 158 s each on 4 vCPUs (AMD EPYC, Intel Xeon).", "a search of outer waters by a learned potential (OrbMol-v2, with a cheap continuum), 8 runs (37 to 45 atoms): 264 to 762 s each on 32 vCPUs (AMD EPYC, Intel Xeon).", "relaxation with outer waters by B3LYP-D4 in C-PCM water, in PySCF, 8 runs (37 to 45 atoms): 219 to 1,193 s each on 16 vCPUs (AMD EPYC, Intel Xeon).", "vibrations with outer waters by B3LYP-D4 in C-PCM water, in PySCF, 10 runs (37 to 45 atoms): 558 to 1,969 s each on 32 vCPUs (AMD EPYC, Intel Xeon).", "def2-TZVPD single points in PySCF, in three functionals in SMD water, 4 runs (43 to 45 atoms): 555 to 796 s each on 16 vCPUs (AMD EPYC, Intel Xeon).", "single point by B3LYP-D4 in C-PCM water, in PySCF (1 atoms): 10 s on 4 vCPUs (AMD EPYC).", "def2-TZVPD single points in PySCF, in three functionals in SMD water, 4 runs (37 atoms): 484 to 528 s each on 8 vCPUs (AMD EPYC).", "a search by a learned potential (OrbMol-v2, with a cheap continuum), with single points by B3LYP-D4 in C-PCM water in PySCF, 2 runs (7 to 9 atoms): 46 to 49 s each on 16 vCPUs (AMD EPYC, Intel Xeon).", "a search by a learned potential (OrbMol-v2, with a cheap continuum), with single points and forces by B3LYP-D4 in C-PCM water in PySCF, 2 runs (7 to 9 atoms): 54 to 56 s each on 16 vCPUs (AMD EPYC)."]}